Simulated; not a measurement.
{"formula": "LaNiSi", "space_group": "P2_1/c", "property": "orbital make-up of the electronic states", "method": {"name": "r²SCAN, with Löwdin's projections of the states", "program": "our DFT code", "known_error": "In our tests on 61 crystals, our DFT code and VASP agreed within 0.05 eV on a centre and 1 point on a share nine times in ten, but another choice of orbitals often changes a share by 10 to 60% of itself, and typically moves a centre by 0.1 eV, or by 0.3 for an early metal's d and 0.7 for a metal's p."}, "notes": ["Our DFT code projects the states on free atoms' orbitals, made orthogonal by Löwdin's method, and our own script averages over energy, so counts and shares are approximate.", "A shell's centre is the mean energy of the middle 80% of its filled states, over all its element's atoms, and its marks are the means around their 10% and 90% points. Its count includes its share of the bonds, so a formally empty shell has one too.", "Energies are from the Fermi level, and states are counted down to −12 eV, or −17 for La 5d and Si 3p. A shell may have gaps between its marks, so its centre is a mean and needn't be a level. Weight in a distant band can pull a mark far out, and the centre too.", "Densities of states are of both spins, and are converged to about 5%, except beside narrow peaks and in dips. Those at the Fermi level are averaged over about 0.1 eV, so beside a steep edge they take in its tail.", "The rest of the states lies in shells that aren't named, such as most elements' outer s, or in no orbital, as between the atoms. Most metals' empty p shells aren't projected on, so their neighbours' counts and shares take in part of that weight.", "The d shell of La is wide enough to take in part of the neighbours' states, so its weight in the filled states and at the Fermi level can be too high.", "The f shell of La is empty in the free atom, so its count is mixed in from other states, and its weight in the filled states and at the Fermi level depends much on the projection."], "values": {"filled_shells": {"La 5d": {"electrons_per_atom": 2.2, "centre_eV": -2.47, "lower_mark_eV": -6.8, "upper_mark_eV": -0.3}, "La 4f": {"electrons_per_atom": 0.2, "centre_eV": -1.86, "lower_mark_eV": -4.5, "upper_mark_eV": -0.3}, "Ni 3d": {"electrons_per_atom": 8.9, "centre_eV": -2.51, "lower_mark_eV": -3.8, "upper_mark_eV": -1.4}, "Si 3p": {"electrons_per_atom": 3.0, "centre_eV": -2.92, "lower_mark_eV": -4.7, "upper_mark_eV": -0.9}}, "states_at_the_fermi_level_per_eV_per_atom": 0.71, "mean_states_per_eV_per_atom_in_ranges_from_the_fermi_level": {"−1.5 to 0 eV": 0.61, "−0.3 to 0 eV": 0.58, "0 to 0.3 eV": 0.85, "0 to 1.5 eV": 0.69}, "shares_at_the_fermi_level_percent": {"La 5d": 44, "Ni 3d": 22, "Si 3p": 18, "La 4f": 4, "the rest": 11}, "states_at_the_fermi_level_per_eV_per_atom_of_its_element": {"La 5d": 0.94, "La 4f": 0.095, "Ni 3d": 0.47, "Si 3p": 0.38}}, "structure": {"cell": {"a": 6.088, "b": 6.27, "c": 7.436, "beta": 121.65}, "sites": [["La", "4e", 0.1951, 0.1357, 0.3968], ["Ni", "4e", 0.3874, 0.6027, 0.3282], ["Si", "4e", 0.3001, 0.6473, 0.5872]], "relaxed_in": "r²SCAN", "starting_structure": "a calculated one from the Alexandria database"}, "ground_state": {"method": "r²SCAN", "program": "our DFT code", "energy_above_hull_meV_per_atom": 0, "magnetic_order": "none"}, "notes_on_the_results": {"notes": ["Within 1.5 eV of the Fermi level the density of states, per eV and atom and averaged over about 0.1 eV, is highest (0.99) at −1.40 eV. Within 1.5 eV of the Fermi level it is lowest (0.34) at −0.65 eV."]}, "run_times": {"this_property": ["Our DFT code, r²SCAN single point with density of states (12 atoms, 6×6×6 k-mesh, 1,452-point k-mesh for the density of states): 56 s on 16 vCPUs (Intel Xeon)."]}}